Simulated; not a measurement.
{"formula": "RbPu(CO3)2", "space_group": "C2/c", "property": "orbital make-up of the electronic states", "method": {"name": "r²SCAN+U (U = 1 eV on Pu), with Löwdin's projections of the states", "program": "dft", "known_error": "We haven't tested it with a U on an f shell, and without a U another choice of orbitals often changes a share by 10 to 60% of itself, and typically moves a centre by 0.1 eV, or by 0.3 for an early metal's d and 0.7 for a metal's p."}, "notes": ["The DFT code projects the states on free atoms' orbitals, made orthogonal by Löwdin's method, and our own script averages over energy, so counts and shares are approximate.", "A shell's centre is the mean energy of the middle 80% of its filled states, over all its element's atoms, and its marks are the means around their 10% and 90% points. Its count includes its share of the bonds, so a formally empty shell has one too.", "What a shell has below the lowest energy that is counted, as in the 2s bands of N, O and F, is left out, so its count can be short.", "Energies are from the valence-band top, and states are counted down to −12 eV, or −17 for Rb 4p. A shell may have gaps between its marks, so its centre is a mean and needn't be a level. Weight in a distant band can pull a mark far out, and the centre too.", "The U lowers the filled states of the shell that it acts on and raises the empty ones, so these figures depend on its size.", "In reality the 5f states of Pu are much changed by spin–orbit coupling and by correlation, which are left out, so their figures are only a rough guide.", "The shares of the highest filled and the lowest empty state are means over any states that are degenerate with them. Those within 0.3 eV can differ, since a flatter band nearby can outweigh that state.", "The rest of the states lies in shells that aren't named, such as most elements' outer s, or in no orbital, as between the atoms. Most metals' empty p shells aren't projected on, so their neighbours' counts and shares take in part of that weight.", "The d shell of Pu is wide enough to take in part of the neighbours' states, so its weight in the filled states can be too high.", "These states are calculated without spin–orbit coupling, which would split Rb 4p.", "The remaining notes are on the crystal's structure and ground state.", "With spin–orbit coupling a gap in r²SCAN+U is usually too narrow, so it needn't be nearer the real one than the gap without.", "r²SCAN+U can choose the wrong magnetic order, or give one to a crystal that really has none."], "caution": "The crystal's structure or ground state is in some doubt; see the notes after the results.", "structure": {"cell": {"a": 8.889, "b": 9.793, "c": 7.156, "beta": 111.04}, "sites": [["Rb", "4e", 0, 0.1184, 0.25], ["Pu", "4e", 0, 0.6063, 0.25], ["C", "8f", 0.2264, 0.3818, 0.2547], ["O", "8f", 0.0867, 0.3823, 0.1094], ["O", "8f", 0.1752, 0.2162, 0.7241], ["O", "8f", 0.2419, 0.0175, 0.6226]], "relaxed_in": "r²SCAN+U (U = 1 eV on Pu)", "starting_structure": "a calculated one from the Alexandria database"}, "values": {"filled_shells": {"Rb 4p": {"electrons_per_atom": 6.0, "centre_eV": -10.97, "lower_mark_eV": -11.1, "upper_mark_eV": -10.3}, "Pu 6d": {"electrons_per_atom": 1.1, "centre_eV": -6.38, "lower_mark_eV": -10.1, "upper_mark_eV": -3.3}, "Pu 5f": {"electrons_per_atom": 5.2, "centre_eV": -0.86, "lower_mark_eV": -2.5, "upper_mark_eV": 0.0}, "C 2p": {"electrons_per_atom": 1.4, "centre_eV": -8.0, "lower_mark_eV": -8.7, "upper_mark_eV": -7.5}, "O 2p": {"electrons_per_atom": 4.7, "centre_eV": -5.19, "lower_mark_eV": -9.1, "upper_mark_eV": -2.9}}, "shares_within_0.3_eV_of_the_valence_band_top_percent": {"Pu 5f": 95, "O 2p": 3, "the rest": 1}, "shares_within_0.3_eV_of_the_conduction_band_bottom_percent": {"Pu 5f": 91, "O 2p": 5, "Pu 6d": 1, "C 2p": 1, "the rest": 2}, "shares_of_the_highest_filled_state_percent": {"Pu 5f": 95, "O 2p": 4, "the rest": 1}, "shares_of_the_lowest_empty_state_percent": {"Pu 5f": 92, "O 2p": 4, "Pu 6d": 2, "the rest": 1}}, "ground_state": {"method": "r²SCAN+U", "program": "dft", "energy_above_hull_meV_per_atom": 0, "magnetic_order": "antiferromagnetic"}, "notes_on_the_results": {"notes": ["The highest energy at which Rb 4p holds most of the states is −10.78 eV, and the next band begins 0.20 eV above that.", "The remaining notes are on the crystal's structure and ground state.", "The ground state's moments on plutonium are the spins alone, without the orbital moments that spin–orbit coupling brings. The real moments on plutonium, and their order, may be quite different, or they may vanish.", "The electrons with a U may settle in several states, and this is the lowest that a search found in this cell.", "The ground state's band edges weren't searched for again with spin–orbit coupling, so its gap with that may be too wide."]}, "run_times": {"this_property": ["r²SCAN+U single point with density of states (40 atoms, 36 k-points, 378-point k-mesh for the density of states, spin-polarised): 2.7 min on 16 vCPUs (Intel Xeon)."]}}